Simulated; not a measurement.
{"formula": "CoIn5", "space_group": "I4/mcm", "property": "magnetic moments under pressure", "method": {"name": "r²SCAN, from cells of slightly less and more volume with the shape and atoms relaxed, at 0 K", "program": "dft", "known_error": "In our tests of r²SCAN on three strongly magnetic metals, the net moment's fall with pressure was within 12% of the measured one in two of them, but three times too small in YFe₂, and in 29 crystals whose d ln m/d ln V was 1 or more, another meta-GGA found no magnetic order in half, and typically differed by a factor of two in the rest."}, "notes": ["The remaining notes are on the crystal's structure and ground state.", "r²SCAN puts the magnetic metals Cr, Fe and Co too low in energy beside many of their compounds, so one that has been made can seem unstable, most of all where that element is among its competing phases."], "caution": "The crystal's structure or ground state is in some doubt; see the notes after the results.", "values": {"log_moment_slope_with_log_volume": 4.61, "hydrostatic_bulk_modulus_GPa": 52.4}, "structure": {"cell": {"a": 7.08, "c": 10.592}, "sites": [["Co", "4a", 0, 0, 0.25], ["In", "4c", 0, 0, 0], ["In", "16l", 0.1552, 0.6552, 0.1447]], "relaxed_in": "r²SCAN", "starting_structure": "a guess, made by putting other elements into a structure that a learned potential had relaxed, and scaling its cell"}, "ground_state": {"method": "r²SCAN", "program": "dft", "energy_above_hull_meV_per_atom": 65, "magnetic_order": "antiferromagnetic"}, "notes_on_the_results": {"notes": ["With 2% less and more volume (steps of 0.02 in ln V), and the shape and atoms relaxed, in the same magnetic order, the pressure changes by +1.13 and −0.97 GPa, which is a bulk modulus of 52.4 GPa. Each 1% of volume changes a by 0.43% and c by 0.13%.", "The integral of the spin density's size, which is 0.24 μB per atom, changes by −9.60% when squeezed and by +8.83% when stretched, so d ln m/d ln V is 4.61.", "The remaining notes are on the crystal's structure and ground state.", "Only some starts reach its moments, and DFT often gives such a metal moments that the real one lacks, so this one's may not be real."]}, "run_times": {"this_property": ["r²SCAN relaxation in a fixed cell, 7 runs (24 atoms, 245 k-points, spin-polarised): from 27 s (1 step) to 1.7 min (3 steps) on 16 vCPUs, summing to 6.8 min."]}}